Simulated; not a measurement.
{"formula": "C12H11ClN4O", "space_group": "P-1", "property": "spin–orbit splittings at the band edges", "method": {"name": "r²SCAN with spin–orbit coupling", "program": "dft", "known_error": "In our tests on 11 semiconductors with no atom heavier than tellurium, r²SCAN's split-off energies were typically 5% under the measured ones (in Carrier and Wei, arXiv:cond-mat/0403409), while its gaps are usually too narrow, and its spin splittings have had only one test against measurement (Sakano et al., arXiv:1205.3005)."}, "notes": ["The bands, and so the gap, were made self-consistent with spin–orbit coupling, with no atom moved.", "The crystal has an inversion, which with time reversal keeps every level twofold, so no band's spins are split.", "Coordinates of k are in the reciprocal axes of the conventional cell.", "The remaining notes are on the crystal's structure and ground state.", "In a crystal of molecules, the gap in r²SCAN+rVV10 was typically 35 to 45% narrower than by G₀W₀ in our tests."], "values": {"r²SCAN_gap_without_the_coupling_eV": 2.83, "r²SCAN_gap_with_the_coupling_eV": 2.83, "valence_top_at": "Γ", "conduction_bottom_at": "zone-boundary point k = (0.5, 0.5, 0.5)", "valence_spin_splitting_meV": 0, "valence_spin_splitting_coefficient_α_eV_Å": 0, "conduction_spin_splitting_meV": 0, "conduction_spin_splitting_coefficient_α_eV_Å": 0}, "structure": {"cell": {"a": 6.856, "b": 7.725, "c": 10.863, "alpha": 83.12, "beta": 80.72, "gamma": 85.86}, "sites": [["C", "2i", 0.0146, 0.1885, 0.2783], ["C", "2i", 0.0541, 0.2514, 0.3903], ["C", "2i", 0.164, 0.8936, 0.7062], ["C", "2i", 0.1548, 0.5762, 0.2227], ["C", "2i", 0.1692, 0.1821, 0.1693], ["C", "2i", 0.2265, 0.864, 0.4983], ["C", "2i", 0.2249, 0.6987, 0.124], ["C", "2i", 0.2793, 0.3652, 0.5084], ["C", "2i", 0.2873, 0.467, 0.2851], ["C", "2i", 0.4277, 0.7148, 0.0887], ["C", "2i", 0.44, 0.3935, 0.8488], ["C", "2i", 0.4905, 0.4827, 0.249], ["H", "2i", -0.0031, 0.5664, 0.2526], ["H", "2i", 0.1209, 0.7823, 0.0755], ["H", "2i", 0.2093, 0.4837, 0.5455], ["H", "2i", 0.24, 0.2526, 0.5754], ["H", "2i", 0.32, 0.1914, 0.1914], ["H", "2i", 0.2823, 0.3818, 0.8781], ["H", "2i", 0.3143, 0.8471, 0.3126], ["H", "2i", 0.439, 0.3738, 0.493], ["H", "2i", 0.4069, 0.604, 0.7037], ["H", "2i", 0.4738, 0.9559, 0.3867], ["H", "2i", 0.4838, 0.8113, 0.013], ["O", "2i", 0.1466, 0.1621, 0.0631], ["N", "2i", 0.0612, 0.7811, 0.4994], ["N", "2i", 0.2162, 0.3445, 0.389], ["N", "2i", 0.2875, 0.9169, 0.6], ["N", "2i", 0.3459, 0.8948, 0.3892], ["Cl", "2i", 0.2342, 0.9847, 0.8289]], "relaxed_in": "r²SCAN+rVV10", "starting_structure": "a measured one from the Crystallography Open Database"}, "ground_state": {"method": "r²SCAN+rVV10", "program": "dft", "energy_above_hull_meV_per_atom": 256, "magnetic_order": "none"}, "notes_on_the_results": {"notes": ["Without the coupling, neither edge is a threefold level that lies clear of the other bands, so no split-off energy is given."]}, "run_times": {"this_property": ["r²SCAN single point, 2 runs (58 atoms): 7 s (18 k-points) and 29 s (84 k-points) on 16 vCPUs.", "r²SCAN single point with band energies, 2 runs (58 atoms, 18 k-points): 19 s (bands at 37 k-points) and 25 s (bands at 73 k-points) on 16 vCPUs (Intel Xeon).", "r²SCAN+SOC single point with band energies (58 atoms, 18 k-points, with a search for the band edges over many further k-points): 20 s on 16 vCPUs (AMD EPYC).", "Together these used 27 vCPU-minutes."]}}